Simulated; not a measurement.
{"formula": "Na2Ti6O13", "space_group": "C2/m", "property": "quasiparticle band gap", "method": {"name": "G₀W₀ from r²SCAN with the DFT code's correction for the incomplete basis, without phonons or spin–orbit coupling", "program": "The DFT code, with the basis correction from", "known_error": "In our tests on 28 compounds of Ti, V or Cr, G₀W₀ from r²SCAN with the basis correction and the self-energy's diagonal alone missed 9 measured band gaps by 0.3 eV on average (by 6% in the median) and by 0.9 at worst, and was too wide in 7 and too narrow in 2. It lay from 0.27 eV below to 2.61 eV above the 19 measured optical gaps, which excitons can lower, and differed from them by 32% in the median. Spin–orbit coupling was included in 24 of those tests."}, "notes": ["Excitons absorb light below this gap: by some tens of meV in a covalent semiconductor, by up to several tenths of an eV in an oxide, and by 1 to 4 eV where molecular ions or separate groups, such as NO₂⁻ or VO₄³⁻, hold them.", "Coordinates of k are in the reciprocal axes of the conventional cell."], "structure": {"cell": {"a": 15.103, "b": 3.727, "c": 9.204, "beta": 98.97}, "sites": [["Na", "4i", 0.4618, 0, 0.2667], ["Ti", "4i", 0.1148, 0, 0.0956], ["Ti", "4i", 0.1655, 0, 0.4356], ["Ti", "4i", 0.227, 0, 0.7696], ["O", "2a", 0, 0, 0], ["O", "4i", 0.0699, 0, 0.2917], ["O", "4i", 0.1262, 0, 0.6141], ["O", "4i", 0.1625, 0, 0.9127], ["O", "4i", 0.2407, 0, 0.2464], ["O", "4i", 0.2974, 0, 0.571], ["O", "4i", 0.3557, 0, 0.8819]], "relaxed_in": "r²SCAN", "starting_structure": "a measured one from the Crystallography Open Database"}, "values": {"band_gap_eV": 4.72, "gap_type": "direct, or nearly so", "valence_top_at": "near k = (1, 0.33, 0)", "conduction_bottom_at": "near k = (1, 0.33, 0)", "least_direct_gap_eV": 4.72, "numerical_error_eV": 0.25, "quasiparticle_weight_at_valence_top": 0.73, "quasiparticle_weight_at_conduction_bottom": 0.73, "gap_between_the_same_states_in_r²SCAN_eV": 3.47, "gap_between_the_same_states_with_bare_exchange_eV": 15.7}, "measured": ["Measured: band gap 3.5 eV (powder)."], "ground_state": {"method": "r²SCAN", "program": "dft", "energy_above_hull_meV_per_atom": 0, "band_gap_eV": 3.46, "magnetic_order": "none"}, "notes_on_the_results": {"notes": ["Other k-points, in another valley or along a flat band, lie so near an edge in energy that whether the gap is direct is too close to tell. Taken at face value, the valence band is about as high at a point near k = (0.47, 0.39, −0.2) as at a point near k = (1, 0.33, 0), and the conduction band is 0.02 eV higher at a point near k = (1.1, 0.33, −0.4) than at a point near k = (1, 0.33, 0).", "On 24 k-points, with the screening and the empty bands cut off at 100 eV, G₀W₀'s gap is an unconverged 4.87 eV between the final edge states. Extrapolating the mesh, from 12 and 24 points, changes that by −0.01 eV. The DFT code's own correction for the incomplete basis, taken from two further runs on that finer mesh, one without it and one with it and with the program's own choice of bands and screening cutoff, changes it by −0.14 eV. The numerical error is about ±0.25 eV, mostly from the basis. The basis's share of that error isn't measured for this crystal, but is taken as 40% of the correction, and at least 0.25 eV.", "The compact d levels of Ti converge very slowly with the basis in GW, so where they form a band edge, the gap rests on the DFT code's correction for that basis, and may be off by a few tenths of an eV. Its accuracy isn't established for Ti, where the error may be larger.", "As is usual, this G₀W₀ takes only the self-energy's diagonal, and linearises the quasiparticle equation. The weights Z are from the runs without the basis correction.", "The DFT code gives the quasiparticle levels and their correction for the basis, and our own scripts extrapolate them in k-points and interpolate them onto a denser mesh of k-points."]}, "run_times": {"this_property": ["G₀W₀@r²SCAN quasiparticle energies with their ground state (21 atoms, 12 k-points, 665 bands, 100 eV screening cutoff): 40 s on 4 vCPUs (AMD EPYC).", "G₀W₀@r²SCAN quasiparticle energies with their ground state (21 atoms, 24 k-points, 665 bands, 100 eV screening cutoff): 45 s on 16 vCPUs (Intel Xeon).", "r²SCAN single point with band energies (21 atoms, 48 k-points, bands at 5 k-points): 17 s on 4 vCPUs (Intel Xeon Platinum 8175M).", "G₀W₀@r²SCAN quasiparticle energies without the basis correction, with their ground state (21 atoms, 24 k-points, 665 bands, 100 eV screening cutoff): 2.5 min on 4 vCPUs (Intel Xeon).", "G₀W₀@r²SCAN quasiparticle energies with the basis correction, with their ground state (21 atoms, 24 k-points, 478 bands, 100 eV screening cutoff): 2.1 min on 4 vCPUs (Intel Xeon).", "Together these used 34 vCPU-minutes."]}}